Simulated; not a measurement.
{"formula": "NiTeF6", "space_group": "R-3", "property": "Bader charges", "method": {"name": "r²SCAN+U (U = 2.4 eV on Ni), with Bader's analysis of the density", "program": "our DFT code", "known_error": "In our tests on over 100 crystals, our DFT code's and VASP's mean charges of an element differed by 0.01 e in the median, and by about 0.3 e at most, in perchlorates, where our DFT code's match a calculation with all the electrons."}, "notes": ["A Bader charge is not an oxidation state: in a salt it's usually smaller, and in an alloy it also counts how the atoms share the space.", "Our own script averages the atoms' charges, and gives any maximum of the density on a bond between two like atoms of a non-metal or metalloid to those atoms.", "The values leave out spin–orbit coupling.", "The remaining notes are on the crystal's structure and ground state.", "In our tests on five chlorides and bromides, the gap in r²SCAN with a U was up to 1.5 eV too narrow. We have tested no fluoride, whose gap may be several eV too narrow.", "r²SCAN+U can choose the wrong magnetic order, or give one to a crystal that really has none."], "structure": {"cell": {"a": 5.211, "c": 14.27}, "sites": [["Ni", "3a", 0, 0, 0], ["Te", "3b", 0, 0, 0.5], ["F", "18f", 0.0086, 0.3691, 0.7487]], "relaxed_in": "r²SCAN+U (U = 2.4 eV on Ni)", "starting_structure": "a calculated one from the Alexandria database"}, "values": {"mean_charges_e": {"Ni": 1.53, "Te": 2.81, "F": -0.72}, "mean_basin_volumes_Å3": {"Ni": 8.8, "Te": 13.1, "F": 15.0}}, "ground_state": {"method": "r²SCAN+U", "program": "our DFT code", "energy_above_hull_meV_per_atom": 108, "magnetic_order": "antiferromagnetic"}, "run_times": {"this_property": ["Our DFT code, r²SCAN+U single point with Bader charges (16 atoms, 256 k-points, spin-polarised): 53 s on 16 vCPUs (AMD EPYC)."]}}